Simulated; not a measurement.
{"formula": "MnP4O11", "space_group": "P2_1/c", "property": "effective masses", "method": {"name": "r²SCAN+U without spin–orbit coupling or phonons, as the bare bands' conductivity masses, averaged over each edge's carriers at 300 K", "program": "The DFT code and BoltzTraP2 26.3.1"}, "notes": ["A carrier's mass is the harmonic mean over directions.", "The distance to the next band is the least at one k-point, among the states within 0.1 eV of the edge.", "A density-of-states mass is that of one band with both spins which would hold as many carriers.", "The moments are held in their order, which a real crystal may have lost at 300 K. Another order, even of nearly the same energy, can halve or double a heavy mass.", "Values are capped at 50 mₑ. A heavier mass is only rough, and the interpolation's noise can make it far too light.", "These masses can depend strongly on the U, and with the same U two codes differed by a quarter in one of our tests. Real carriers in such a crystal may hop as small polarons, which are left out.", "Coordinates of k are in the reciprocal axes of the conventional cell.", "The remaining notes are on the crystal's structure and ground state.", "In our tests on oxides of divalent Mn or Ni, the gap in r²SCAN with a U was mostly too narrow, by up to 1.8 eV.", "r²SCAN+U can choose the wrong magnetic order, or give one to a crystal that really has none."], "caution": "Some of these results are doubtful; see the notes after them.", "values": {"electron_mass_mₑ": 0.54, "electron_masses_by_direction_mₑ": {"along b": 0.5, "at 10° from the normal to the ab plane": 0.53, "at 10° from a": 0.61}, "electron_density_of_states_mass_mₑ": 0.34, "effective_density_of_conduction_states_at_300_K_per_cm3": 5e+18, "conduction_bottom_at": "Γ", "distance_to_the_next_conduction_band_of_its_spin_eV": 0.13, "distance_to_the_conduction_bottom_of_the_other_spin_eV": 0.16, "hole_mass_mₑ": 25, "hole_masses_by_direction_mₑ": {"at 10° from [101]": 12, "at 9° from [10−1]": 31, "along b": "over 50"}, "hole_density_of_states_mass_mₑ": 13, "effective_density_of_valence_states_at_300_K_per_cm3": 1.2e+21, "valence_top_at": "zone-boundary point k = (0, 0, 0.5)", "distance_to_the_next_valence_band_of_its_spin_eV": 0.0, "distance_to_the_valence_top_of_the_other_spin_eV": 1.77}, "structure": {"cell": {"a": 5.497, "b": 22.481, "c": 7.554, "beta": 109.76}, "sites": [["Mn", "4e", 0.003, 0.1133, 0.3707], ["P", "4e", 0.312, 0.0721, 0.8178], ["P", "4e", 0.3346, 0.679, 0.5546], ["P", "4e", 0.4003, 0.6962, 0.9634], ["P", "4e", 0.4033, 0.0335, 0.2057], ["O", "4e", 0.0857, 0.0745, 0.6475], ["O", "4e", 0.1047, 0.656, 0.4088], ["O", "4e", 0.1927, 0.6835, 0.0402], ["O", "4e", 0.2253, 0.0427, 0.3106], ["O", "4e", 0.2384, 0.0458, 0.9841], ["O", "4e", 0.2717, 0.6956, 0.7348], ["O", "4e", 0.3432, 0.5629, 0.2504], ["O", "4e", 0.3545, 0.1633, 0.4829], ["O", "4e", 0.4236, 0.1362, 0.8844], ["O", "4e", 0.4439, 0.5383, 0.6943], ["O", "4e", 0.4706, 0.7335, 0.4979]], "relaxed_in": "r²SCAN+U (U = 1.7 eV on Mn)", "starting_structure": "a calculated one from the Materials Project"}, "ground_state": {"method": "r²SCAN+U", "program": "dft", "energy_above_hull_meV_per_atom": 0, "magnetic_order": "ferromagnetic", "kind_of_order_is_decided_in_this_method": false}, "notes_on_the_results": {"notes": ["Holes, whose edge lies at the zone-boundary point k = (0, 0, 0.5): 11.8 mₑ at 10° from [101], 30.8 at 9° from [10−1] and 470 along b, with a harmonic mean of 25.1. Their density-of-states mass, that of one band with both spins which would hold as many carriers as all their valleys do, is 13.4 mₑ. Two bands of one spin meet at the edge. The other spin's edge lies about 1.77 eV lower.", "The remaining notes are on the crystal's structure and ground state.", "The magnetic order is undecided, since the lowest states are too close to rank with confidence.", "The gap depends on the order: in r²SCAN+U and on the same k-points, another state, with opposed spins and no net moment, has a gap that is 0.10 eV wider."], "on_the_method": {"known_error": "We have no test on magnets or on bands as narrow as its holes', whose masses depend strongly on the functional and the U, and whose real carriers often hop as small polarons."}}, "run_times": {"this_property": ["r²SCAN+U single point with band energies, 8 runs (64 atoms, 48 k-points, spin-polarised): from 2.1 min (bands at 33 k-points) to 5.1 min (bands at 160 k-points) on 16 vCPUs (AMD EPYC), summing to 33 min.", "BoltzTraP2, band interpolation and Boltzmann transport (64 atoms, 12 bands, 387 irreducible k-points): 21 s on 4 vCPUs (AMD EPYC).", "Together these used 8.9 vCPU-hours."]}}